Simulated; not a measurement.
{"formula": "Li4Tm3YSe8", "space_group": "R-3m", "property": "refractive index and optical absorption", "method": {"name": "r²SCAN by independent particles, moved to HSE06's gap, without excitons, local fields, phonons or spin–orbit coupling", "program": "our DFT code", "known_error": "We have no test with 4f electrons held in the core, and in our tests on 54 other crystals with direct gaps over 1.2 eV, it missed the refractive index measured below the gap by 3% on average."}, "notes": ["The 4f electrons of Tm are held in the core, so every transition from or to them is missing, and the real crystal can absorb light below these onsets.", "The onsets share the error of HSE06's gap. In our tests on six semiconductors with 4f electrons in the core, HSE06's gap was narrower than the measured one, mostly an edge of absorption, by 0.35 eV on average and by up to 0.6.", "The remaining notes are on the crystal's structure and ground state.", "Tm is calculated as trivalent, with its 4f electrons held in the core, so their moment and levels are left out. Its PAW file is pslibrary's, regenerated with an added f projector that was set by agreement with VASP.", "Tm's empty 4f level may really lie below the conduction band, and narrow the gap.", "The gap in r²SCAN is usually too narrow, unless a real 4f level lies inside it."], "structure": {"cell": {"a": 8.034, "c": 19.423}, "sites": [["Li", "3a", 0, 0, 0], ["Li", "9e", 0.5, 0, 0], ["Tm", "9d", 0.5, 0, 0.5], ["Y", "3b", 0, 0, 0.5], ["Se", "6c", 0, 0, 0.2493], ["Se", "18h", 0.165, 0.835, 0.0834]], "relaxed_in": "r²SCAN", "starting_structure": "a calculated one from the Alexandria database"}, "values": {"refractive_index_at_long_wavelengths": 2.46, "electronic_permittivity": 6.04, "refractive_index_at_589_nm": 2.62, "refractive_index_at_589_nm_by_polarisation": {"across c": 2.67, "along c": 2.52}, "birefringence_at_long_wavelengths": 0.106, "birefringence_at_589_nm": 0.146, "abbe_number": null, "onset_of_direct_absorption_at_1_per_μm_eV": 3.62, "onset_above_band_gap_eV": 1.17, "onset_of_direct_absorption_at_10_per_μm_eV": 3.67, "direct_absorption_at_589_nm_per_μm": 0, "efficiency_of_an_ideal_solar_cell_0.5_μm_thick_by_direct_absorption_percent": 0.8}, "ground_state": {"method": "r²SCAN", "program": "our DFT code", "energy_above_hull_meV_per_atom": 1, "magnetic_order_without_4f_moments": "none"}, "notes_on_the_results": {"notes": ["Every transition is moved up by 0.40 eV, which makes the least direct gap 2.46 eV, as in HSE06. That is also its band gap, to within 0.02 eV. The calculated cell is nearly 4 copies of a smaller one, whose bands it folds together, so the least direct gap here may be an indirect gap of that smaller cell.", "The transition across r²SCAN's least direct gap, at Γ in this cell's folded zone, is forbidden or nearly so: its Kane energy 2|p|²/m is under 0.01 eV. The first transition at that point whose mean Kane energy is 1 eV or more lies 1.21 eV higher.", "Direct absorption that is under 1 per μm, but can still matter in a thick piece, begins at the least direct gap of 2.46 eV.", "The polarisations' onsets lie close together: their spread, from where one reaches 1 per μm to where all do, is 0.01 eV.", "Up to 9 eV, the mean ε₂, smoothed by 0.1 eV, has peaks of 13 at 4.1 eV and 10 at 7.1 eV.", "The mean index rises by 0.1413 from 656 to 486 nm, for an Abbe number of 11.5, which doesn't count, since the crystal absorbs at or near those wavelengths.", "Sunlight (AM1.5G) offers 6.9 mA/cm² above the band gap of 2.44 eV, of which a film 500 nm thick on a mirror, with no reflection at its front, absorbs 0.4. With only the radiative loss of a perfect absorber with that gap, a film's efficiency would be 0.8%."]}, "run_times": {"this_property": ["Our DFT code, HSE06 single point with band energies (16 atoms, 3×3×3 k-mesh, bands at 3 k-points): 2.4 min on 16 vCPUs (Intel Xeon).", "Our DFT code, r²SCAN single point with independent-particle optics (16 atoms, 4×4×4 k-mesh, 180 bands, k·p interpolation between the k-points): 1.7 min on 4 vCPUs (Intel Xeon).", "Our DFT code, r²SCAN single point with independent-particle optics (16 atoms, 4×4×4 k-mesh, 1 k-point for the optics, 47 empty bands): 24 s on 4 vCPUs (Intel Xeon).", "Together these used 47 vCPU-minutes."]}}